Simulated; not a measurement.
{"formula": "Cd2P2Se6", "space_group": "C2/m", "property": "band gap", "method": {"name": "HSE06, without phonons or spin–orbit coupling, but for the values that name the coupling", "program": "dft", "known_error": "In our tests on 150 semiconductors to which it gave 1 to 4 eV, HSE06 missed the measured gap by 0.3 eV on average, and was up to about 1 eV too narrow in ionic ones."}, "notes": ["HSE06's band edges were sought on its k-mesh, at points where the ground state's bands lie at or near their edges, and where its own levels pointed to a narrower gap. So a place that symmetry doesn't fix is usually taken from those bands, and is only rough.", "Coordinates of k are in the reciprocal axes of the conventional cell."], "values": {"band_gap_eV": 2.06, "gap_type": "indirect", "valence_top_at": "near k = (0.35, 1, −0.41)", "conduction_bottom_at": "Γ", "least_direct_gap_eV": 2.49, "least_direct_gap_at": "Γ", "band_gap_with_spin_orbit_eV": 2.05}, "measured": ["Measured on CdPSe3 (R-3): band gap 2.29 eV.", "Measured on Cd2P2Se6 (rhombohedral, R-3): band gap 2.28 eV."], "structure": {"cell": {"a": 6.514, "b": 11.284, "c": 7.176, "beta": 107.17}, "sites": [["Cd", "4g", 0, 0.1677, 0], ["P", "4i", 0.4472, 0, 0.835], ["Se", "4i", 0.26, 0, 0.256], ["Se", "8j", 0.244, 0.3392, 0.2596]], "relaxed_in": "r²SCAN+rVV10", "starting_structure": "a calculated one from the Alexandria database"}, "ground_state": {"method": "r²SCAN+rVV10", "program": "dft", "energy_above_hull_meV_per_atom": 0, "band_gap_eV": 1.56, "magnetic_order": "none"}, "notes_on_the_results": {"notes": ["The gap with spin–orbit coupling is HSE06's, less the 0.01 eV that the coupling takes from the gap in r²SCAN on this structure."]}, "run_times": {"this_property": ["HSE06 single point with band energies (10 atoms, 36 k-points, bands at 6 k-points): 42 s on 16 vCPUs (Intel Xeon).", "r²SCAN single point, 2 runs (10 atoms): 6 s (36 k-points) and 28 s (160 k-points) on 4 vCPUs (Intel Xeon).", "r²SCAN single point with band energies (10 atoms, 36 k-points, bands at 109 k-points): 5 s on 16 vCPUs (AMD EPYC).", "r²SCAN single point with band energies, 2 runs (10 atoms, 36 k-points): 15 s (bands at 20 k-points) and 17 s (bands at 31 k-points) on 4 vCPUs (Intel Xeon).", "r²SCAN+SOC single point with band energies (10 atoms, 36 k-points, with a search for the band edges over many further k-points): 19 s on 16 vCPUs (Intel Xeon).", "Together these used 22 vCPU-minutes.", "Of these, the runs added for a study of the band edges with spin–orbit coupling (methods run: r²SCAN, r²SCAN+SOC) used 11 vCPU-minutes.", "A calculation may also rest on runs that weren't added for it."]}}